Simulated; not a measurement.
{"formula": "Rb3Cd2NiCl9", "space_group": "P-3m1", "property": "magnetic ordering temperature, exchange couplings and magnons", "method": {"name": "r²SCAN+U+rVV10 (U = 2.4 eV on Ni) fit to collinear orders' energies, with a classical Monte Carlo", "program": "The DFT code and UppASD 6.0.2", "known_error": "On oxides and fluorides with a U it was mostly too low, and came within a quarter of the measured ordering temperature for 7 of 9 in our first test but only 1 of 11 in a second, where it gave 0.1 to 2 times the measured one, and it was far too high for a ferromagnetic iodide."}, "notes": ["These values belong to the calculated collinear order, which may well not be the real one, and another order would have others.", "The couplings are from the energies of collinear orders, with the relaxed crystal held. 6 runs were made, in cells of up to 30 atoms. The k-meshes have 16 to 36 points.", "The model leaves out anisotropy, which can hold a collinear order against a small gain.", "The Curie–Weiss temperature is much rougher than an ordering temperature, and can have the wrong sign where couplings compete.", "A coupling's neighbours are the number of such pairs that an atom of its first site has, on average.", "With the same couplings, quantum spins S would have mean-field and Curie–Weiss temperatures (S + 1)/S times as large as these classical ones.", "With a U the couplings and magnons may still be too strong. Classical spins order too low, which can hide that in the temperature.", "The remaining notes are on the crystal's structure and ground state.", "In our tests on five chlorides and bromides, the gap in r²SCAN with a U was up to 1.5 eV too narrow.", "r²SCAN+U+rVV10 can choose the wrong magnetic order, or give one to a crystal that really has none."], "caution": "Some of these results are doubtful; see the notes after them.", "structure": {"cell": {"a": 7.154, "c": 8.769}, "sites": [["Rb", "1a", 0, 0, 0], ["Rb", "2d", "1/3", "2/3", 0.3333], ["Cd", "2d", "1/3", "2/3", 0.8229], ["Ni", "1b", 0, 0, 0.5], ["Cl", "3e", 0.5, 0, 0], ["Cl", "6i", 0.1595, 0.8405, 0.6582]], "relaxed_in": "r²SCAN+U+rVV10 (U = 2.4 eV on Ni)", "starting_structure": "a calculated one from the Alexandria database"}, "values": {"neel_temperature_K": null, "mean_field_temperature_K": null, "curie_weiss_temperature_K": -49, "model_keeps_the_order": false, "magnon_bandwidth_meV": null, "mean_spins_with_what_they_induce_μB": {"Ni": 2.0}, "chief_couplings": [{"pair": "Ni–Ni", "distance_Å": 7.15, "neighbours": 6, "spins": "67% opposed", "J_meV": -2.0}, {"pair": "Ni–Ni", "distance_Å": 8.77, "neighbours": 2, "spins": "parallel", "J_meV": -0.3}]}, "ground_state": {"method": "r²SCAN+U+rVV10", "program": "dft", "energy_above_hull_meV_per_atom": 31, "magnetic_order": "antiferromagnetic"}, "notes_on_the_results": {"notes": ["They are fitted to E = −Σ J e·e over pairs of unit vectors, so a positive J favours parallel spins. There are 2 couplings, out to 8.8 Å, which take in those of longer bonds. The fit misses the energies by 0.20 meV per spin, where those energies span 8.6 meV per spin. So large a misfit could hide weak couplings that matter, so the results are rough.", "All of one atom's couplings add up to: Ni +3.41 meV. In such a sum each counts as positive where it favours this order. In the model, parallel spins lie 8.0 meV per spin above this order, with the structure held.", "Cooled in UppASD, the model ends in a spiral or canted state, 1.6 meV per spin below this order. That gain is 48.4% of the cooled state's energy. In that state the Ni–Ni pairs at 7.15 Å that are parallel in this order have a mean cosine of −0.50, and the Ni–Ni pairs at 7.15 Å that are opposed in this order have a mean cosine of −0.50.", "In a classical Monte Carlo (UppASD) the cooled state orders at 12 K, against 26 K in mean field. Since that state isn't the collinear order that was calculated, neither of its temperatures is given as a value."]}, "run_times": {"this_property": ["r²SCAN+U+rVV10 single point, 6 runs (30 atoms, spin-polarised): from 14 s (16 k-points) to 22 s (36 k-points) on 16 vCPUs (Intel Xeon), summing to 1.7 min.", "UppASD, classical Heisenberg Monte Carlo temperature scan with the model's ground state (2 spins and 8 couplings per cell, supercells of some thousands of spins): 38 s on 16 vCPUs (AMD EPYC).", "Together these used 38 vCPU-minutes."]}}